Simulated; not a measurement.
{"formula": "BaSnO3", "space_group": "Pm-3m", "property": "relaxed structure and ground state", "method": {"name": "PBE0", "program": "dft", "in_general": "The crystal is relaxed with density functional theory in a plane-wave PAW code, using PBE0, a hybrid functional with a quarter of exact exchange, with spin. DFT starts from a learned potential's guess (PET-MAD or PET-OMat) where that lies near the starting structure, and from the starting structure too where the guess goes far. A few collinear magnetic orders are tried wherever a moment survives, and the relaxation keeps the starting symmetry unless such an order lowers it. All this is at 0 K, for perfectly ordered crystals, without zero-point energy, spin–orbit coupling, a Hubbard U or long-range dispersion forces. Here r²SCAN relaxes each crystal first and searches its magnetic orders. PBE0 then relaxes it again on a coarser k-mesh, and its energy is corrected to the usual mesh by the change that r²SCAN shows between the two. In HSE06, where we tested it, that leaves an error of about 2 meV per atom in an insulator, and up to 20 in a metal. Where both functionals give a crystal no moments and a gap of over 0.15 eV, and r²SCAN shows that the coarser mesh displaces its structure, that is corrected in the same way."}, "values": {"volume_Å3_per_atom": 13.99, "density_g_per_cm3": 7.22, "formation_energy_eV_per_atom": -2.277, "band_gap_eV": 3.33, "least_direct_gap_eV": 3.77, "magnetic_order": "none"}, "structure": {"cell": {"a": 4.121}, "sites": [["Ba", "1a", 0, 0, 0], ["Sn", "1b", 0.5, 0.5, 0.5], ["O", "3c", 0, 0.5, 0.5]], "relaxed_in": "PBE0", "starting_structure": "a measured one from the Crystallography Open Database", "before_relaxation": {"space_group": "Pm-3m", "cell": {"a": 4.108}, "sites": [["Ba", "1a", 0, 0, 0], ["Sn", "1b", 0.5, 0.5, 0.5], ["O", "3c", 0, 0.5, 0.5]]}}, "measured": ["Measured at an unlisted temperature: a = 4.108 Å (Megaw, Proceedings of the Physical Society, London 58, 133, 1946; COD 1538370). Cells that old were often given in kX units, and so may be 0.2% too short. The relaxed volume is 0.9% larger."], "notes_on_the_results": {"notes": ["Relaxed BaSnO₃: space group Pm-3m, 5 atoms in the primitive cell, 13.99 Å³ per atom, 7.22 g/cm³", "Neighbours: Ba has 12 O at 2.91 Å [BaO₁₂ cuboctahedron]. Sn has 6 O at 2.06 Å [SnO₆ octahedron]. O has 2 Sn at 2.06 Å (180° apart) and 4 Ba at 2.91 Å. The shortest Ba–Sn distance is 3.57 Å.", "Formation energy: −2.277 eV per atom, from bcc Ba (space group Im-3m), grey Sn (space group Fd-3m) and O₂ molecules.", "Magnetism: no moments.", "r²SCAN had relaxed the crystal to 14.10 Å³ per atom.", "Band gap (PBE0): 3.33 eV, indirect, from R to Γ. The least direct gap is 3.77 eV, at Γ. On this structure r²SCAN's gap is 1.66 eV, and its least direct gap is 2.14 eV."]}, "run_times": {"this_calculation": ["r²SCAN single point, 4 runs (5 atoms): from 3 s (9×9×9 k-mesh) to 17 s (128 k-points, spin-polarised) on 4 vCPUs (Intel Xeon), summing to 30 s.", "r²SCAN relaxation (5 atoms, 128 k-points, 3 steps): 4 s on 4 vCPUs (Intel Xeon).", "PBE0 relaxation (5 atoms, 5×5×5 k-mesh, 4 steps): 56 s on 16 vCPUs (Intel Xeon).", "r²SCAN single point with band energies, 2 runs (5 atoms, 128 k-points): 2 s (bands at 4 k-points) and 4 s (bands at 49 k-points) on 4 vCPUs (Intel Xeon).", "PBE0 single point (5 atoms, 128 k-points): 6 s on 16 vCPUs (Intel Xeon).", "Together these used 19 vCPU-minutes."]}}